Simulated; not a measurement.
{"formula": "ZrTi2Ni9", "space_group": "R-3m", "property": "relaxed structure and formation energy", "method": {"name": "r²SCAN", "program": "dft", "known_error": "On alloys and other crystals with few anions or none in our tests, it missed measured formation enthalpies by 0.05 eV per atom and volumes by 1.5% on average. Its competing phases and elements may have used one too. Put on one zero, their energies agreed within 0.13 meV per atom in nine of ten, but about one magnetic run in fifty ended in another state."}, "notes": ["A learned potential took the relaxation's first steps, and DFT finished it. No distortion of lower symmetry was looked for, except any that an order of spins or orbitals brings, so the crystal may be unstable against one.", "The hull is built from a list of measured and predicted phases of these elements, in the same method. Most of those were relaxed by a learned potential and then loosely by DFT, which in a few left the potential's cell as it was.", "In our tests the cohesive energies of 22 transition metals missed by 0.4 eV per atom on average, and a compound carries its elements' errors in proportion.", "The states at the Fermi level are averaged over about 0.1 eV.", "A label such as Ni1 counts that element's sites, in the structure's order.", "The formation energy is relative to ω-Zr (lower in r²SCAN than its usual form), ω-Ti (lower in r²SCAN than its usual form) and ferromagnetic fcc Ni."], "values": {"formation_energy_eV_per_atom": -0.437, "energy_above_hull_meV_per_atom": 21, "cohesive_energy_eV_per_atom": 5.18, "band_gap_eV": 0.0, "states_at_fermi_level_per_eV_per_atom": 0.23, "unenhanced_sommerfeld_coefficient_mJ_per_K2_per_mol_of_atoms": 0.53, "density_g_per_cm3": 8.34, "volume_Å3_per_atom": 11.87, "magnetic_order": "none", "dimensions_of_bonding": 3, "is_polar": false, "nearest_neighbours_Å": {"Ni–Ni": 2.44, "Ti–Ni": 2.53, "Zr–Ni": 2.56}, "neighbours": {"Zr": "12 Ni (6 at 2.56 and 6 at 2.62 Å) [cuboctahedron]", "Ti": "12 Ni (3 at 2.53, 6 at 2.56 and 3 at 2.61 Å) [anticuboctahedron]", "Ni1": "8 Ni at 2.56 Å, 2 Zr at 2.56 Å and 2 Ti at 2.61 Å [cuboctahedron]", "Ni2": "8 Ni at 2.44 to 2.68 Å, 3 Ti (1 at 2.53 and 2 at 2.56 Å) and 1 Zr at 2.62 Å [anticuboctahedron]"}, "shortest_distances_of_other_pairs_Å": {"Ti–Ti": 3.55, "Zr–Ti": 3.66}, "lowest_mixture_of_other_formulas": [{"formula": "TiNi3", "space_group": "P6_3/mmc", "share_of_atoms": 0.667, "formation_energy_eV_per_atom": -0.465, "structure_is_from": "the Materials Project"}, {"formula": "ZrNi3", "space_group": "P6_3/mmc", "share_of_atoms": 0.333, "formation_energy_eV_per_atom": -0.441, "structure_is_from": "the Materials Project"}], "energy_above_that_mixture_meV_per_atom": 21}, "structure": {"cell": {"a": 5.125, "c": 18.794}, "sites": [["Zr", "3a", 0, 0, 0], ["Ti", "6c", 0, 0, 0.2188], ["Ni", "9e", 0.5, 0, 0], ["Ni", "18h", 0.1587, 0.8413, 0.5545]], "relaxed_in": "r²SCAN", "before_relaxation": {"source": "a calculated one from the Materials Project", "space_group": "R-3m", "cell": {"a": 5.161, "c": 18.992}, "sites": [["Zr", "3a", 0, 0, 0], ["Ti", "6c", 0, 0, 0.2191], ["Ni", "9e", 0.5, 0, 0], ["Ni", "18h", 0.1592, 0.8408, 0.5543]]}}, "notes_on_the_results": {"notes": ["Another structure of this formula, one from the Materials Project in space group R3m, lies 2 meV per atom below the crystal, which counts as a tie, and has nearly the same volume.", "The relaxed crystal is itself among the listed phases, one from the Materials Project, and the Materials Project or the COD lists a sample in its space group.", "No lower state came from starting with parallel spins.", "It has no gap, as the valence and conduction bands overlap, by at least 0.62 eV."]}, "run_times": {"relaxation_and_ground_state": ["r²SCAN single point, 5 runs (12 atoms): from 9 s (245 k-points, light settings) to 18 s (245 k-points, spin-polarised, light settings) on 4 vCPUs (AMD EPYC), summing to 75 s.", "r²SCAN relaxation (12 atoms, 320 k-points, 5 steps): 9 s on 16 vCPUs (AMD EPYC).", "r²SCAN single point with band energies, 2 runs (12 atoms, 320 k-points): 12 s (bands at 165 k-points) and 19 s (bands at 551 k-points) on 16 vCPUs (AMD EPYC).", "r²SCAN single point with band energies (12 atoms, 320 k-points, bands at 26 k-points): 16 s on 4 vCPUs (AMD EPYC).", "Together these used 17 vCPU-minutes."]}}